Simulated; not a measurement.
{"formula": "MnAu8In2", "space_group": "Immm", "property": "relaxed structure and formation energy", "method": {"name": "r²SCAN", "program": "dft", "known_error": "On magnetic metals in our tests, it missed measured formation enthalpies by 0.08 eV per atom and volumes by 2% on average. Its competing phases and elements may have used any of our builds. Put on one zero, their energies agreed within 0.13 meV per atom in nine of ten, but about one magnetic run in fifty ended in another state."}, "notes": ["A learned potential took the relaxation's first steps, and DFT finished it. No distortion of lower symmetry was looked for, except any that an order of spins or orbitals brings, so the crystal may be unstable against one.", "The values with spin–orbit coupling rest on a further run, with no atom moved and the spins started along c. All the others leave it out.", "The hull is built from a list of measured and predicted phases of these elements, in the same method. Most of those were relaxed by a learned potential and then loosely by DFT, which in a few left the potential's cell as it was.", "In our tests the cohesive energies of 22 transition metals missed by 0.4 eV per atom on average, and a compound carries its elements' errors in proportion.", "The states at the Fermi level are averaged over about 0.1 eV.", "A label such as Au1 counts that element's sites, in the structure's order.", "The formation energy is relative to antiferromagnetic δ-Mn (lower in r²SCAN than its usual form), fcc Au and tetragonal In.", "Our list of phases has no other structure of this formula, so none was compared.", "r²SCAN can give a metal moments that are too large, or that the real one lacks, and can choose the wrong order."], "caution": "Some of these results are doubtful; see the notes after them.", "structure": {"cell": {"a": 4.022, "b": 8.47, "c": 12.135}, "sites": [["Mn", "2a", 0, 0, 0], ["Au", "4h", 0, 0.2647, 0.5], ["Au", "4j", 0.5, 0, 0.1729], ["Au", "8l", 0, 0.2521, 0.1626], ["In", "4i", 0, 0, 0.3576]], "relaxed_in": "r²SCAN", "before_relaxation": {"source": "a calculated one from the Alexandria database", "space_group": "Immm", "cell": {"a": 4.336, "b": 6.94, "c": 14.009}, "sites": [["Mn", "2a", 0, 0, 0], ["Au", "4h", 0, 0.2163, 0.5], ["Au", "4j", 0.5, 0, 0.1552], ["Au", "8l", 0, 0.2867, 0.1334], ["In", "4i", 0, 0, 0.2944]]}}, "values": {"formation_energy_eV_per_atom": -0.177, "energy_above_hull_meV_per_atom": 16, "cohesive_energy_eV_per_atom": 3.4, "band_gap_eV": 0.0, "states_at_fermi_level_per_eV_per_atom": 0.34, "unenhanced_sommerfeld_coefficient_mJ_per_K2_per_mol_of_atoms": 0.8, "density_g_per_cm3": 14.94, "volume_Å3_per_atom": 18.79, "magnetic_order": "ferromagnetic", "kind_of_order_is_decided_in_this_method": false, "net_moment_μB_per_formula_unit": 4.56, "formation_energy_with_spin_orbit_eV_per_atom": -0.184, "band_gap_with_spin_orbit_eV": 0.0, "states_at_fermi_level_with_spin_orbit_per_eV_per_atom": 0.34, "dimensions_of_bonding": 3, "is_polar": false, "nearest_neighbours_Å": {"Au–Au": 2.82, "Au–In": 2.83, "Mn–Au": 2.83}, "neighbours": {"Mn": "12 Au (4 at 2.83 and 8 at 2.91 Å) [cuboctahedron]", "Au1": "6 Au (4 at 2.82 and 2 at 2.89 Å), 2 In at 2.83 Å and 2 Mn at 2.83 Å", "Au2": "8 Au (2 at 2.89, 2 at 2.90 and 4 at 2.94 Å), 2 Mn at 2.91 Å and 2 In at 3.01 Å [cuboctahedron]", "Au3": "7 Au at 2.82 to 2.94 Å, 1 Mn at 2.91 Å and 3 In (2 at 2.92 and 1 at 3.19 Å)", "In": "10 Au at 2.83 to 3.19 Å and 1 In at 3.46 Å"}, "lowest_mixture_of_other_formulas": [{"formula": "MnAu4", "space_group": "I4/m", "share_of_atoms": 0.455, "formation_energy_eV_per_atom": -0.199, "structure_is_from": "the Materials Project"}, {"formula": "Au10In3", "space_group": "P6_3/m", "share_of_atoms": 0.338, "formation_energy_eV_per_atom": -0.131, "structure_is_from": "the Materials Project"}, {"formula": "AuIn", "space_group": "Cmcm", "share_of_atoms": 0.208, "formation_energy_eV_per_atom": -0.28, "structure_is_from": "our own calculations"}], "energy_above_that_mixture_meV_per_atom": 16}, "notes_on_the_results": {"notes": ["The crystal's relaxation moved far from the starting structure.", "The magnetic order is undecided, since the lowest states are too close to rank with confidence."]}, "run_times": {"relaxation_and_ground_state": ["The learned potential PET-OMat, first guess at the structure, which DFT may not use (11 atoms): 9 s on 4 vCPUs (Intel Xeon).", "r²SCAN single point, 2 runs (11 atoms, spin-polarised): 20 s (48 k-points) and 38 s (192 k-points, light settings) on 4 vCPUs (Intel Xeon).", "r²SCAN single point, 16 runs (spin-polarised): from 9 s (11 atoms, 324 k-points, light settings) to 1.7 min (22 atoms, 216 k-points) on 16 vCPUs, summing to 8.5 min.", "r²SCAN relaxation, 5 runs (spin-polarised): from 25 s (11 atoms, 192 k-points, 5 steps) to 5.9 min (22 atoms, 216 k-points, 10 steps) on 16 vCPUs, summing to 12 min.", "r²SCAN single point (22 atoms, 6×6×6 k-mesh, spin-polarised): 3.9 min on 32 vCPUs (Intel Xeon).", "r²SCAN relaxation (22 atoms, 6×6×6 k-mesh, spin-polarised, 10 steps): 34 min on 32 vCPUs (Intel Xeon).", "r²SCAN single point with band energies (11 atoms, 432 k-points, bands at 193 k-points, spin-polarised): 30 s on 16 vCPUs (AMD EPYC).", "r²SCAN single point with density of states (11 atoms, 128 k-points, 1,024-point k-mesh for the density of states, spin-polarised): 34 s on 16 vCPUs (Intel Xeon).", "r²SCAN+SOC single point with density of states (11 atoms, 128 k-points, 1,024-point k-mesh for the density of states): 41 s on 16 vCPUs (AMD EPYC).", "Together these used 26 vCPU-hours."]}}